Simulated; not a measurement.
{"formula": "KCuMgSe2", "space_group": "P2/c", "property": "Bader charges", "method": {"name": "r²SCAN+rVV10, with Bader's analysis of the density", "program": "our DFT code", "known_error": "In our tests on over 100 crystals, our DFT code's and VASP's mean charges of an element differed by 0.01 e in the median, and by about 0.3 e at most, in perchlorates, where our DFT code's match a calculation with all the electrons."}, "notes": ["A Bader charge is not an oxidation state: in a salt it's usually smaller, and in an alloy it also counts how the atoms share the space.", "Our own script averages the atoms' charges, and gives any maximum of the density on a bond between two like atoms of a non-metal or metalloid to those atoms.", "The remaining notes are on the crystal's structure and ground state.", "r²SCAN+rVV10 puts Cu's and Ag's filled d levels too high, so such a compound's gap is typically 0.6 to 1.1 eV too narrow, and can close."], "values": {"mean_charges_e": {"K": 0.83, "Cu": 0.2, "Mg": 1.64, "Se": -1.34}, "mean_basin_volumes_Å3": {"K": 22.5, "Cu": 19.3, "Mg": 6.3, "Se": 39.0}}, "structure": {"cell": {"a": 7.58, "b": 5.686, "c": 6.321, "beta": 112.09}, "sites": [["K", "2e", 0, 0.2693, 0.25], ["Cu", "2b", 0.5, 0.5, 0], ["Mg", "2f", 0.5, 0.9998, 0.25], ["Se", "4g", 0.2697, 0.2239, 0.8959]], "relaxed_in": "r²SCAN+rVV10", "starting_structure": "a calculated one from the Alexandria database"}, "ground_state": {"method": "r²SCAN+rVV10", "program": "our DFT code", "energy_above_hull_meV_per_atom": 48, "magnetic_order": "none"}, "notes_on_the_results": {"notes": ["The remaining notes are on the crystal's structure and ground state.", "Another structure of this formula, one from our own calculations in space group I-4m2, lies 45 meV per atom below the crystal."]}, "run_times": {"this_property": ["Our DFT code, r²SCAN+rVV10 single point with Bader charges (10 atoms, 160 k-points): 9 s on 16 vCPUs (Intel Xeon)."]}}